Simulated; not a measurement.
{"formula": "TbCrO4", "space_group": "I4_122", "property": "dielectric response", "method": {"name": "r²SCAN+U (U = 1 eV on Cr) finite displacements for the vibrations and the Born charges, by forces and Berry phases, and HSE06 perturbation theory for the electronic permittivity, at 0 K, in its magnetic order", "program": "our DFT code", "known_error": "In our tests of this method on magnetic insulators in which HSE06 gave a value, most of them with a U, the electronic permittivity was typically 5% from the measured one (12 crystals, whose mean errors reached 10%), and the static one typically 7% (15, many measured at room temperature, whose mean errors reached 21%), but no tested crystal had 4f in the core."}, "notes": ["Perturbation theory here doesn't take r²SCAN with spin, so the electronic permittivity is HSE06's, on the same structure.", "The indices and the reflectance, at normal incidence, hold well below the gap and above the vibrations, and the polarisability is by Clausius and Mossotti's relation. A single permittivity is a mean over directions, and the single index and the reflectance follow from the mean electronic permittivity. The principal indices are listed lowest first, and the birefringence is their spread.", "Tensors have x along a and y in the plane of a and b, and a Born tensor is that of the atom at its site's listed position, with a row for each direction of the field.", "The listed frequencies are harmonic, at Γ and transverse, with each degenerate set given once. Stability away from Γ wasn't calculated.", "The static permittivity is for a cell that keeps its shape, so it leaves out any part from a piezoelectric strain.", "The remaining notes are on the crystal's structure and ground state.", "Tb is calculated as trivalent, with its 4f electrons held in the core, so their moment and levels are left out. Its PAW file is pslibrary's, regenerated with an added f projector that was set by agreement with VASP.", "Tb's filled 4f level can really lie above the anions' bands, and narrow the gap greatly.", "r²SCAN+U can choose the wrong magnetic order, or give one to a crystal that really has none.", "With a U, an order of the d orbitals can distort a crystal far more than it really does."], "caution": "Some of these results are doubtful; see the notes after them.", "structure": {"cell": {"a": 7.14, "c": 6.255}, "sites": [["Tb", "4a", 0, 0, 0], ["Cr", "4b", 0, 0, 0.5], ["O", "16g", 0.005, 0.6822, 0.9235]], "relaxed_in": "r²SCAN+U (U = 1 eV on Cr)", "starting_structure": "a measured one from the Crystallography Open Database"}, "values": {"static_permittivity": 12.9, "electronic_permittivity": 4.07, "ionic_permittivity": 8.86, "refractive_index": 2.02, "principal_refractive_indices": [1.942, 1.942, 2.159], "birefringence": 0.217, "reflectance_below_the_gap": 0.114, "electronic_polarisability_Å3_per_formula_unit": 9.62, "static_permittivity_tensor": [[9.95, 0, 0], [0, 9.95, 0], [0, 0, 18.9]], "electronic_permittivity_tensor": [[3.77, 0, 0], [0, 3.77, 0], [0, 0, 4.66]], "born_charges_e": [{"site": "Tb", "mean": 4.52, "tensor": [[4.21, -0.35, 0], [-0.35, 4.21, 0], [0, 0, 5.14]]}, {"site": "Cr", "mean": 3.85, "tensor": [[3.23, 0.72, 0], [0.72, 3.23, 0], [0, 0, 5.08]]}, {"site": "O", "mean": -2.09, "tensor": [[-0.81, 0.3, 0.11], [0.17, -2.9, -1.17], [-0.07, -1.13, -2.56]]}], "infrared_active_frequencies_cm-1": [113, 156, 178, 178, 202, 249, 275, 300, 385, 405, 760, 797, 856], "permittivity_that_each_adds": [0.17, 0.1, 0.12, 2.42, 3.9, 0.01, 0.44, 0.01, 0.04, 0.16, 0.8, 0.55, 0.13], "other_optical_frequencies_cm-1": [87, 125, 246, 259, 320, 379, 434, 445, 795, 814, 897], "highest_polar_longitudinal_frequency_cm-1": 947}, "ground_state": {"method": "r²SCAN+U", "program": "our DFT code", "energy_above_hull_meV_per_atom": 0, "magnetic_order_without_4f_moments": "ferromagnetic"}, "notes_on_the_results": {"notes": ["Of the 8.86 that the ions add to the mean permittivity, 3.90 comes from the vibration at 202 cm⁻¹ (kinetic energy 55% O and 37% Tb), 2.42 from that at 178 cm⁻¹ (36% Tb, 36% O and 28% Cr) and 0.80 from that at 760 cm⁻¹ (74% O and 26% Cr). The lowest vibration that adds 0.1 or more is at 113 cm⁻¹ (75% Tb and 16% Cr), and adds 0.17. The polar vibrations' mean frequency, weighted by what each adds and taken over inverse squares, is 209 cm⁻¹.", "The lowest optical vibration's kinetic energy is 99% O, and the highest one's 100% O.", "Where the gap without exact exchange is narrow or closed, as it is here, HSE06's electronic permittivity can be far off.", "For comparison, the crystal was relaxed again and calculated wholly in PBEsol, with a U of 2.8 eV on Cr. Its volume there is 1.0% smaller. Its gap on the k-mesh is then 0.37 eV. That gives a mean electronic permittivity of 6.38 and a static one of 15.6, with the lowest vibration at 84 cm⁻¹. That relaxation, and any run in PBEsol with phonons or Berry phases, count in this record's times, but not in its values.", "The remaining notes are on the crystal's structure and ground state.", "The crystal's structure is within 0.1 Å of space group I4_1/amd.", "The crystal's relaxation began in space group I4_1/amd with 12 atoms in the primitive cell, and didn't keep that symmetry.", "In our tests on oxides of tetravalent or pentavalent Cr, so narrow a gap in r²SCAN with a U was typically a quarter of HSE06's. So it may be several times too narrow, though the only one that we could set against measurement was too wide."]}, "run_times": {"this_property": ["Our DFT code, r²SCAN+U finite-difference Γ-point phonons with their ground state (12 atoms, 256 k-points, spin-polarised): 8.6 min on 16 vCPUs (Intel Xeon).", "Our DFT code, r²SCAN+U single point with Berry-phase polarisation (12 atoms, 7×7×7 k-mesh, spin-polarised): 44 s on 4 vCPUs (Intel Xeon).", "Our DFT code, r²SCAN+U single point with Berry-phase polarisation, 10 runs (12 atoms, 7×7×7 k-mesh, spin-polarised): 14 to 65 s each on 16 vCPUs, summing to 6.3 min.", "Our DFT code, HSE06 single point (12 atoms, 45 k-points, spin-polarised): 83 s on 16 vCPUs (Intel Xeon).", "Our DFT code, HSE06 DFPT permittivity and Born charges with their ground state (12 atoms, 45 k-points, spin-polarised): 16 min on 32 vCPUs (Intel Xeon).", "Our DFT code, PBEsol+U single point, 5 runs (12 atoms, spin-polarised): from 3 s (32 k-points, light settings) to 34 s (256 k-points) on 4 vCPUs (AMD EPYC), summing to 57 s.", "Our DFT code, PBEsol+U search for the lowest filling of the orbitals, 2 runs (12 atoms, 3×3×3 k-mesh, spin-polarised, light settings): 6 to 35 s each on 4 vCPUs (AMD EPYC).", "Our DFT code, PBEsol+U relaxation (12 atoms, 5×5×5 k-mesh, spin-polarised, 8 steps): 1.7 min on 4 vCPUs (AMD EPYC).", "Our DFT code, PBEsol+U relaxation (12 atoms, 256 k-points, spin-polarised, 2 steps): 20 s on 16 vCPUs (AMD EPYC).", "Our DFT code, PBEsol+U single point with band energies (12 atoms, 256 k-points, bands at 97 k-points, spin-polarised): 19 s on 16 vCPUs (AMD EPYC).", "Our DFT code, PBEsol+U single point with band energies (12 atoms, 256 k-points, bands at 36 k-points, spin-polarised): 30 s on 4 vCPUs (AMD EPYC).", "Our DFT code, PBEsol+U DFPT Γ-point phonons, permittivity and Born charges with their ground state (12 atoms, 256 k-points, 256-point k-mesh for the field's response in a reduced basis, 1,152-point k-mesh for the sum of the electric susceptibility, spin-polarised): 8.8 min on 16 vCPUs (AMD EPYC).", "Together these used 16 vCPU-hours."]}}